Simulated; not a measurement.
{"formula": "Co3Al", "space_group": "Cmcm", "property": "relaxed structure and formation energy", "method": {"name": "r²SCAN", "program": "dft", "known_error": "On magnetic metals in our tests, it missed measured formation enthalpies by 0.08 eV per atom and volumes by 2% on average. Its competing phases and elements may have used any of our builds. Put on one zero, their energies agreed within 0.13 meV per atom in nine of ten, but about one magnetic run in fifty ended in another state."}, "notes": ["A learned potential took the relaxation's first steps, and DFT finished it. No distortion of lower symmetry was looked for, except any that an order of spins or orbitals brings, so the crystal may be unstable against one.", "The hull is built from a list of measured and predicted phases of these elements, in the same method. Most of those were relaxed by a learned potential and then loosely by DFT, which in a few left the potential's cell as it was.", "In our tests the cohesive energies of 22 transition metals missed by 0.4 eV per atom on average, and a compound carries its elements' errors in proportion.", "The states at the Fermi level are averaged over about 0.1 eV.", "A label such as Co1 counts that element's sites, in the structure's order.", "The formation energy is relative to ferromagnetic fcc Co (lower in r²SCAN than its usual form) and fcc Al.", "r²SCAN puts the magnetic metals Cr, Fe and Co too low in energy beside many of their compounds, so one that has been made can seem unstable, most of all where that element is among its competing phases. In our tests, the formation energies of CoSb, Co₂P, Zr₂Co, HfCo₂, FeGe, FeSi and Cr₃Si lay about 0.1 to 0.2 eV per atom above measured ones, but those of Pt's alloys with Cr or Fe (CrPt₃, FePt, FePt₃ and Fe₃Pt) lay about as far below.", "r²SCAN can give a metal moments that are too large, or that the real one lacks, and can choose the wrong order."], "structure": {"cell": {"a": 5.653, "b": 8.009, "c": 4.02}, "sites": [["Co", "4c", 0, 0.1286, 0.25], ["Co", "8g", 0.2434, 0.8774, 0.25], ["Al", "4c", 0, 0.6261, 0.25]], "relaxed_in": "r²SCAN", "before_relaxation": {"source": "a calculated one from the Open Quantum Materials Database", "space_group": "P6_3/mmc", "cell": {"a": 5.044, "c": 4.083}, "sites": [["Co", "6h", 0.8345, 0.669, 0.25], ["Al", "2c", "1/3", "2/3", 0.25]]}}, "values": {"formation_energy_eV_per_atom": -0.232, "energy_above_hull_meV_per_atom": 37, "cohesive_energy_eV_per_atom": 4.67, "band_gap_eV": 0.0, "states_at_fermi_level_per_eV_per_atom": 0.68, "unenhanced_sommerfeld_coefficient_mJ_per_K2_per_mol_of_atoms": 1.6, "density_g_per_cm3": 7.44, "volume_Å3_per_atom": 11.38, "magnetic_order": "ferromagnetic", "kind_of_order_is_decided_in_this_method": true, "net_moment_μB_per_formula_unit": 4.93, "dimensions_of_bonding": 3, "is_polar": false, "nearest_neighbours_Å": {"Co–Al": 2.44, "Co–Co": 2.44}, "neighbours": {"Co1": "8 Co (6 at 2.44 and 2 at 2.46 Å) and 4 Al (2 at 2.81 and 2 at 2.83 Å)", "Co2": "10 Co at 2.44 to 2.90 Å and 4 Al (1 at 2.44, 1 at 2.46 and 2 at 2.48 Å)", "Al": "12 Co (8 at 2.44 to 2.48 and 4 at 2.81 to 2.83 Å) and 2 Al at 2.85 Å"}, "lowest_mixture_of_other_formulas": [{"formula": "CoAl", "space_group": "Pm-3m", "share_of_atoms": 0.5, "formation_energy_eV_per_atom": -0.537, "structure_is_from": "the Materials Project"}, {"formula": "Co", "share_of_atoms": 0.5}], "energy_above_that_mixture_meV_per_atom": 37}, "notes_on_the_results": {"notes": ["The crystal's relaxation began in space group P6_3/mmc with 8 atoms in the primitive cell, and didn't keep that symmetry.", "Another structure of this formula, one built by analogy with a form of Fe₃Al, in space group Fm-3m, lies 7 meV per atom above the crystal."]}, "run_times": {"relaxation_and_ground_state": ["The learned potential PET-OMat, first guess at the structure, which DFT may not use (8 atoms): 17 s on 4 vCPUs (AMD EPYC).", "r²SCAN single point, 17 runs (8 atoms): from 6 s (441 k-points, light settings) to 33 s (1,200 k-points, spin-polarised) on 4 vCPUs, summing to 4.0 min.", "r²SCAN single point, 16 runs (spin-polarised): from 7 s (16 atoms, 245 k-points, light settings) to 30 s (16 atoms, 600 k-points) on 16 vCPUs, summing to 3.4 min.", "r²SCAN relaxation, 14 runs (spin-polarised): from 8 s (8 atoms, 576 k-points, 2 steps) to 62 s (16 atoms, 210 k-points, 7 steps) on 16 vCPUs, summing to 4.9 min.", "r²SCAN single point with band energies (8 atoms, 864 k-points, bands at 347 k-points, spin-polarised): 15 s on 16 vCPUs (AMD EPYC).", "Together these used 2.5 vCPU-hours."]}}